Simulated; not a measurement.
{"formula": "C2H7GdO8S", "space_group": "P-1", "property": "one free layer's structure and bands, and the energy to peel it off the crystal", "method": {"name": "r²SCAN+rVV10, with HSE06 for the gap that is marked so", "program": "dft", "known_error": "Layers with moments or a Hubbard U are all but untested against measurement, and in our tests of r²SCAN+rVV10 on others its exfoliation energies lay within the wide scatter of measurements for three crystals and 35% under the one measurement for a fourth, the gaps of 11 monolayers were on average a fifth narrower than tunnelling spectra give on a substrate (which itself narrows them), and the ionisation energies of three dichalcogenides were within 0.15 eV of the usual values on a substrate, so that with the narrow gaps their affinities came out 0.4 to 0.6 eV too large, while wide-gap BN's ionisation energy was 1.5 eV too small. Those tests were all without HSE06."}, "notes": ["The layers touch through hydrogen atoms and may be held by hydrogen bonds, which hold none of the crystals in our tests.", "Here k is in the reciprocal vectors of the layer's cell.", "The layer's values leave out spin–orbit coupling.", "The free layer keeps the order of spins that it has within the crystal, and no other was tried.", "The shortest contact between the crystal's layers is H–O.", "The layer was relaxed with about 14 Å of vacuum between its images, keeping its symmetry, and wasn't tested for distortions or unstable vibrations. Its cell is converged to about 0.3% by its stress, with any steps made between relaxations in fixed cells.", "The space group and the ground state are the bulk crystal's, as are the sizes of the errors in the later notes, though their warnings about the method hold for the layer too.", "The remaining notes are on the crystal's structure and ground state.", "The gap in r²SCAN+rVV10 is typically 20 to 30% too narrow, by our tests.", "r²SCAN+rVV10 can choose the wrong magnetic order, or give one to a crystal that really has none."], "caution": "Some of these results are doubtful; see the notes after them.", "values": {"exfoliation_energy_meV_per_Å2": 31.0, "exfoliation_energy_meV_per_atom": 36, "exfoliation_energy_without_relaxing_the_layer_meV_per_Å2": 46.4, "layer_band_gap_eV": 4.69, "layer_gap_is_direct": null, "layer_least_direct_gap_within_one_spin_eV": 4.74, "layer_least_direct_gap_at": "a point near k = (0.42, −0.43)", "layer_band_gap_hse06_eV": 6.76, "layer_ionisation_energy_eV": 6.91, "layer_electron_affinity_eV": 2.21, "layer_magnetic_order": "ferromagnetic", "layer_net_moment_μB_per_formula_unit": 7.0, "layer_thickness_between_outermost_nuclei_Å": 7.4, "layer_strain_when_freed_percent": {"least": -1.5, "greatest": 0.2}, "layer_spacing_in_the_crystal_Å": 7.89, "shortest_contact_between_layers_Å": 1.72}, "structure": {"free_layer": {"layer_group_in_its_standard_setting": "p-1", "cell": {"a": 6.593, "b": 6.814, "gamma": 106.87}, "columns": ["element", "x", "y", "height_Å", "moment_within_its_sphere_μB"], "atoms": [["Gd", 0.8972, 0.7172, -1.006, 6.88], ["Gd", 0.1028, 0.2828, 1.006, 6.88], ["H", 0.8917, 0.5231, -3.701, 0.0], ["H", 0.6589, 0.5441, -3.523, 0.0], ["H", 0.1327, 0.9584, -3.242, 0.0], ["H", 0.6576, 0.0154, -2.807, 0.0], ["H", 0.5581, 0.2308, -2.55, 0.0], ["H", 0.138, 0.1281, -2.167, 0.0], ["H", 0.4542, 0.9979, -1.646, 0.0], ["H", 0.5458, 0.0021, 1.646, 0.0], ["H", 0.862, 0.8719, 2.167, 0.0], ["H", 0.4419, 0.7692, 2.55, 0.0], ["H", 0.3424, 0.9846, 2.807, 0.0], ["H", 0.8673, 0.0416, 3.242, 0.0], ["H", 0.3411, 0.4559, 3.523, 0.0], ["H", 0.1083, 0.4769, 3.701, 0.0], ["C", 0.5965, 0.103, -2.076, 0.0], ["C", 0.7563, 0.1731, -0.996, 0.0], ["C", 0.2437, 0.8269, 0.996, 0.0], ["C", 0.4035, 0.897, 2.076, 0.0], ["O", 0.3911, 0.4662, -3.359, 0.0], ["O", 0.8107, 0.606, -3.322, 0.0], ["O", 0.0502, 0.9982, -2.557, 0.0], ["O", 0.1903, 0.6522, -2.137, 0.0], ["O", 0.5338, 0.6501, -1.328, 0.0], ["O", 0.2412, 0.34, -1.218, 0.0], ["O", 0.8307, 0.3604, -0.699, -0.01], ["O", 0.823, 0.0427, -0.351, -0.01], ["O", 0.177, 0.9573, 0.351, -0.01], ["O", 0.1693, 0.6396, 0.699, -0.01], ["O", 0.7588, 0.66, 1.218, 0.0], ["O", 0.4662, 0.3499, 1.328, 0.0], ["O", 0.8097, 0.3478, 2.137, 0.0], ["O", 0.9498, 0.0017, 2.557, 0.0], ["O", 0.1893, 0.394, 3.322, 0.0], ["O", 0.6089, 0.5338, 3.359, 0.0], ["S", 0.3406, 0.5283, -2.028, 0.0], ["S", 0.6594, 0.4717, 2.028, 0.0]], "relaxed_in": "r²SCAN+rVV10"}, "bulk_crystal": {"cell": {"a": 6.693, "b": 6.812, "c": 8.557, "alpha": 111.68, "beta": 89.84, "gamma": 107.18}, "sites": [["Gd", "2i", 0.1185, 0.3524, 0.1323], ["H", "2i", 0.0724, 0.9794, 0.7109], ["H", "2i", 0.1155, 0.2038, 0.4268], ["H", "2i", 0.1759, 0.6812, 0.5069], ["H", "2i", 0.4036, 0.6842, 0.4486], ["H", "2i", 0.485, 0.1864, 0.2804], ["H", "2i", 0.4139, 1.0285, 0.8381], ["H", "2i", 0.4531, 0.9486, 0.3354], ["C", "2i", 0.2614, 0.8852, 0.1147], ["C", "2i", 0.4574, 0.0085, 0.2336], ["O", "2i", 0.0032, 0.1811, 0.3411], ["O", "2i", 0.1624, 0.5278, 0.7368], ["O", "2i", 0.1722, 0.6804, 0.0809], ["O", "2i", 0.1811, 0.9801, 0.0401], ["O", "2i", 0.21, 0.2594, 0.8457], ["O", "2i", 0.2524, 0.6254, 0.4119], ["O", "2i", 0.3166, 0.2498, 0.5743], ["O", "2i", 0.4885, 0.4487, 0.1681], ["S", "2i", 0.3005, 0.3986, 0.7473]], "relaxed_in": "r²SCAN+rVV10", "starting_structure": "a measured one from the Crystallography Open Database"}}, "ground_state": {"method": "r²SCAN+rVV10", "program": "dft", "energy_above_hull_meV_per_atom": 31, "magnetic_order": "ferromagnetic", "kind_of_order_is_decided_in_this_method": false}, "notes_on_the_results": {"notes": ["The layer changes its shape when it's freed, with atoms moving by up to 1.4 Å.", "The layer's gap comes out indirect, with its valence top at k = (0.5, 0) and its conduction bottom at k = (0, 0.5), but by under 0.1 eV, too little for the method to settle.", "In HSE06, by the DFT code, at the same positions and without spin–orbit coupling, the layer's gap is 6.76 eV. The crystal's gap in HSE06 is 6.77 eV.", "The remaining notes are on the crystal's structure and ground state.", "The magnetic order is undecided, since the lowest states are too close to rank with confidence."]}, "run_times": {"this_property": ["r²SCAN+rVV10 single point, 12 runs (38 atoms, spin-polarised): from 20 s (16 k-points, cell with vacuum) to 32 s (4×4×4 k-mesh) on 16 vCPUs (AMD EPYC), summing to 5.0 min.", "r²SCAN+rVV10 relaxation in a fixed cell, 8 runs (38 atoms, spin-polarised): from 50 s to 65 s (both of those: 16 k-points, cell with vacuum, 8 steps) on 16 vCPUs (AMD EPYC), summing to 7.5 min.", "r²SCAN+rVV10 single point with band energies, 2 runs (38 atoms, 16 k-points, spin-polarised, cell with vacuum): 44 s (bands at 58 k-points) and 62 s (bands at 67 k-points) on 16 vCPUs (AMD EPYC).", "HSE06 single point with band energies (38 atoms, 9 k-points, bands at 4 k-points, spin-polarised, cell with vacuum): 90 s on 32 vCPUs (AMD EPYC).", "HSE06 single point with band energies (38 atoms, 18 k-points, bands at 4 k-points, spin-polarised): 62 s on 16 vCPUs (AMD EPYC).", "Together these used 4.9 vCPU-hours."]}}